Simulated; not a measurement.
{"molecule": "GeF2(NH2)2", "what": "The cross section and rate for the ionisation of diaminodifluorogermane by electrons, with its polarisability, in the gas", "formula": "H4F2GeN2", "ligands": {"NH2": "amido"}, "about": "Each species is calculated as one molecule in vacuum, in its lowest form found. Molecules are chosen to fill series, and some have never been made.", "series": ["The ions of MF2(NH2)2, in the gas", "The ions of Ge(NH2)2X2, in the gas", "The ions of GeF2X2, in the gas", "The ions of GeFₙ(NH2)2, in the gas", "The ions of GeF₄₋ₙ(NH2)ₙ, in the gas", "The ions of GeF2(NH2)ₙ, in the gas"], "method": {"structure": "The lowest form found of the neutral, a singlet, from starts that the learned potential OrbMol-v2 proposed. It was relaxed in ωB97X-D3(BJ), in PySCF.", "cross_section": "The binary-encounter-Bethe (BEB) model of Kim and Rudd (Phys. Rev. A 50, 3954), a formula with no fitted constant, on the binding and kinetic energies of Hartree–Fock orbitals from PySCF 2.15.1. Those are in def2-TZVP. The level with the largest share (99%) of the orbital that ωB97X-D3(BJ)'s ion lacks is moved to ωB97M-V's vertical ionisation energy, as is any that lies above that, and the others keep Hartree–Fock's energies, which are often too deep. The rates depend strongly on those levels, so they're rougher than the peak. It's the total over all the ions that a collision gives, but leaves out excitation followed by autoionisation. Orbitals of like energies are listed together. Atoms beyond Ne have that basis uncontracted, and SBKJC core potentials, after Huo and Kim (Chem. Phys. Lett. 319, 576). Ionisation from those cores is left out.", "on_G₀W₀'s_levels": "The same sum, on ωB97X-D3(BJ)'s orbitals in that basis, with their binding energies from PySCF's G₀W₀ (density-fitted, by analytic continuation), and with no level moved. Each estimates a band of the photoelectron spectrum, without spin–orbit coupling, though beyond about 20 eV a real band often breaks up into satellites. Levels that DFT puts deeper than 40 eV only keep DFT's energies, and are marked so. A level's make-up is Löwdin's, in the free atoms' orbitals.", "dipole_and_polarisability": "ωB97M-V without its VV10 term, in PySCF, with all electrons in x2c-TZVPPall and diffuse functions. The polarisability is the electronic part alone, from the dipole in small static fields."}, "checks_against_measurements": ["On 13 measured peak cross sections of main-group molecules (etchants, CO2 and halides of Si, Ga, Ge and Sn), BEB on Hartree–Fock's levels is off by a mean of 1.54 Å² (20.6%), and it misses the limits that were set beforehand (20% in values, 50% in their differences, and 85% of those with the right sign). Its mean signed error is -9.8%, and its largest is 3.71 Å². Its differences between related molecules are 38% off, and 10 of the 11 that are clearly not zero have the right sign. On those 13, BEB on G₀W₀'s levels is off by 22.7%, and misses the limits too. On 7 more (alcohols, oxides of nitrogen and C2H2), which are too few to judge, the two are off by 12.5% and 20.6%, or 16.1% and 19.5% with a rough value for SiMe4.", "The rates, and the cross sections away from the peak, aren't checked.", "On 240 measured photoelectron bands up to 20 eV, of 50 small closed-shell molecules with no metal (matched in order), G₀W₀ is off by a mean of 0.24 eV (1.6%) and at most 1.0 eV, which passes the limit of 3% that was set beforehand. On 58 measured first bands of closed shells, many with heavy atoms, G₀W₀ is off by a mean of 0.15 eV (1.3%) and at most 0.5 eV, which passes the limit of 3% that was set beforehand. Radicals' aren't checked.", "On 16 measured polarisabilities (of hydrides, halides, three metallocenes and OsO4), ωB97M-V is off by a mean of 0.31 Å³ (3.6%), which passes the limit of 6% that was set beforehand, as do its trends. It had no case like this one, so this counts as unchecked."], "vertical_ionisation_energy_eV": {"ωB97M-V": 10.91, "PBE0-D3(BJ)": 10.51, "r²SCAN-D4": 10.23, "B2GP-PLYP-D3(BJ)": 10.79, "CCSD(T)": 10.99}, "Hartree–Fock_orbitals_[binding_eV,kinetic_eV,electrons]": [[12.1, 42.9, 2, "moved to the ionisation energy"], [12.4, 42.7, 2], [15.2, 48.8, 2], [16.5, 65.2, 2], [16.6, 86.1, 2], [17.0, 82.2, 2], [17.5, 64.1, 2], [17.9, 69.2, 4], [18.7, 37.5, 2], [18.8, 46.2, 2], [21.1, 50.4, 2], [31.5, 48.4, 4], [42.1, 103.0, 4], [423.7, 601.9, 4], [714.7, 1013.4, 4]], "BEB_cross_section_Å²": {"12 eV": 0.0981, "15 eV": 0.552, "20 eV": 1.84, "30 eV": 4.71, "50 eV": 7.62, "70 eV": 8.66, "100 eV": 8.94, "200 eV": 7.72, "500 eV": 4.85, "1000 eV": 3.02}, "its_peak": {"eV": 95, "Å²": 8.95}, "BEB_rate_coefficient_for_Maxwellian_electrons_m³_per_s": {"kT = 2 eV": {"value": 8.4e-17, "with_the_methods'_highest_and_lowest_ionisation_energies": [8.1e-17, 1.1e-16]}, "kT = 3 eV": {"value": 8.6e-16, "with_the_methods'_highest_and_lowest_ionisation_energies": [8.4e-16, 1e-15]}, "kT = 5 eV": {"value": 7e-15, "with_the_methods'_highest_and_lowest_ionisation_energies": [6.9e-15, 7.7e-15]}, "kT = 10 eV": {"value": 4.6e-14, "with_the_methods'_highest_and_lowest_ionisation_energies": [4.6e-14, 4.8e-14]}}, "on_G₀W₀'s_levels": {"G₀W₀_levels_[binding_eV,kinetic_eV,electrons,make-up]": [[11.1, 44.5, 2, "92% N 2p"], [11.3, 45.7, 2, "85% N 2p"], [14.0, 66.4, 2, "50% F 2p, 40% N 2p"], [14.6, 84.0, 4, "94% F 2p"], [14.9, 79.2, 2, "89% F 2p"], [15.8, 56.1, 2, "46% F 2p, 33% N 2p"], [16.1, 60.7, 2, "56% F 2p, 27% N 2p"], [16.1, 73.7, 2, "79% F 2p"], [17.7, 37.6, 4, "62% N 2p, 27% H 1s"], [19.4, 44.8, 2, "32% N 2p, 32% F 2p"], [27.6, 49.3, 4, "60% N 2s, 26% H 1s"], [36.3, 103.1, 4, "88% F 2s"], [392.4, 601.4, 4, "100% N 1s", "DFT's"], [673.0, 1012.9, 4, "100% F 1s", "DFT's"]], "BEB_cross_section_Å²": {"12 eV": 0.129, "15 eV": 0.692, "20 eV": 2.51, "30 eV": 5.75, "50 eV": 8.92, "70 eV": 9.98, "100 eV": 10.2, "200 eV": 8.7, "500 eV": 5.42, "1000 eV": 3.36}, "its_peak": {"eV": 92, "Å²": 10.2}, "BEB_rate_coefficient_for_Maxwellian_electrons_m³_per_s": {"kT = 2 eV": 1.1e-16, "kT = 3 eV": 1.1e-15, "kT = 5 eV": 9e-15, "kT = 10 eV": 5.6e-14}, "agreement": "Its first level, at 11.09 eV, is 2% above ωB97M-V's vertical ionisation energy. Its peak is 14% above that on Hartree–Fock's levels, and its rate at kT = 3 eV is 31% above theirs."}, "in_ωB97M-V": {"dipole_moment_D": 2.47, "mean_polarisability_Å³": 6.79}, "atoms_in_ωB97X-D3(BJ)_Å": "Ge 0.000 0.000 0.000; F 1.274 0.690 -0.948; F -1.284 1.146 -0.187; N 0.679 -0.159 1.653; H 1.253 0.607 1.973; H 0.041 -0.462 2.374; N -0.671 -1.554 -0.595; H -1.249 -1.501 -1.420; H -0.028 -2.329 -0.649", "run_times": ["ωB97X-D3(BJ) relaxations of a neutral species, with its vibrations, and its single points in four functionals and with spin–orbit coupling, and its ions at that structure, its Hartree–Fock orbitals and its dipole in small fields, in PySCF (9 atoms): 593 s on 4 vCPUs (AMD EPYC).", "ωB97X-D3(BJ) single points of a neutral and its cation, with the neutral's Hartree–Fock orbitals and G0W0 levels, in PySCF (9 atoms): 61 s on 4 vCPUs (Intel Xeon)."]}